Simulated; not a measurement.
{"formula": "La3Mg2Zn", "space_group": "Cmmm", "property": "optical response and colour of a metal", "method": {"name": "r²SCAN", "program": "dft", "known_error": "In our tests on 21 metals, its reflectance near 633 nm missed the measured one by 4 percentage points in the median, but by 19 to 28 in copper, TiN and AuAl₂, and in an earlier test by 38 in VN."}, "notes": ["The spectrum is that of independent particles, without local fields or spin–orbit coupling. The free electrons' damping isn't calculated, but taken as 0.1 eV. The transitions between bands are smeared by 0.1 eV, and their lifetimes, which would smooth peaks and dips, are left out.", "A reflectance is a flat surface's at normal incidence, and the colour is that of its mirror reflection in daylight. They and ε are means over polarisations. The film is free-standing and has that mean ε, and the sunlight is AM1.5G. The sphere is far smaller than the wavelength, and a value for a range is a mean over photon energy.", "r²SCAN misplaces the f levels of La, so the transitions from or to them are unreliable.", "The lowest plasmon is taken as the first energy at which ε₁ rises through zero with an ε₂ under 2, or under 5 if that zero is sharp. The strongest peak of energy loss can lie far higher. Over 8 eV ε₁ often grazes zero, so the plasmon can be many eV wide, and another zero could have counted. Its energy hasn't been tested against measurement."], "caution": "The crystal's structure or ground state is in some doubt; see the notes after the results.", "values": {"unscreened_plasma_energy_of_free_electrons_eV": 3.21, "least_unscreened_plasma_energy_over_polarisations_eV": 3.02, "polarisation_of_plasmon_and_onset": "along a", "lowest_plasmon_eV": 10.89, "interband_onset_eV": null, "reflectance_percent": {"450 nm": 59, "550 nm": 60, "633 nm": 61, "650 nm": 61}, "permittivity_at_633_nm": {"ε1": -7.0, "ε2": 20}, "interband_ε2": {"0.5 eV": 43, "0.75 eV": 30, "1 eV": 34, "1.25 eV": 35, "1.5 eV": 30, "2 eV": 20, "3 eV": 8.9, "5 eV": 5.1}, "plasmonic_quality_−ε1/ε2_at_633_nm": 0.35, "colour_CIELAB": {"L*": 82, "a*": -1, "b*": 1, "C*": 2}, "sunlight_absorbed_by_an_opaque_piece_percent": 38, "daylight_through_a_10_nm_film_percent": 24, "width_of_hyperbolic_range_eV": 0.0, "absorption_of_a_small_sphere_in_water_um2_per_um3": {"400 to 700 nm": 20, "700 to 1350 nm": 4.6}, "mean_interband_ε2_from_800_to_2500_nm": 33}, "structure": {"cell": {"a": 5.518, "b": 16.62, "c": 3.874}, "sites": [["La", "2a", 0, 0, 0], ["La", "4i", 0, 0.3454, 0], ["Mg", "4j", 0, 0.177, 0.5], ["Zn", "2c", 0.5, 0, 0.5]], "relaxed_in": "r²SCAN", "starting_structure": "a calculated one from the Alexandria database"}, "ground_state": {"method": "r²SCAN", "program": "dft", "energy_above_hull_meV_per_atom": 11, "magnetic_order": "none"}, "notes_on_the_results": {"notes": ["The free electrons' plasma energy is 3.21 eV (3.4 along a, 3.0 along b and 3.2 along c). The plasmon is given for light polarised along a, where the crystal conducts best. That polarisation's ε₁ first rises through zero at 0.77 eV, but with an ε₂ of 30 that is too damped to count as a plasmon. The lowest zero that is sharp, or has little loss, is the plasmon at 10.89 eV. By axis, the lowest plasmons are: none under 8 eV (a zero at 0.77 eV is too damped) along a, 4.84 eV (a zero at 0.78 eV is too damped) along b and 4.87 eV (a zero at 0.77 eV is too damped) along c.", "Up to 8 eV, the mean ε₂ of the transitions between bands has a local peak of 5.7 at 5.4 eV. For light polarised along a, the ε₂ of the transitions between bands is already over 1 at 0.3 eV, the lowest energy that is looked at, so no onset is given. A clear window, in which it stays under 1 just above the plasmon, is looked for only where the plasmon lies under 5 eV.", "At 633 nm, depending on the polarisation, it reflects 61% along a, 63% along b and 60% along c, a contrast of 3 points.", "Between 0.5 and 5 eV, a small sphere of it in water absorbs with its most prominent peak at 4.63 eV, where its cross-section for each volume is 119 μm² per μm³ and ε is −2.5 + 3.7i for the polarisation that absorbs most. The sphere's plasmon needs ε₁ near −3.5 and a small ε₂.", "From 4.85 eV to 5.10 eV, ε₁ is negative for one polarisation and positive for another, and that is the widest of several such stretches. But to count as hyperbolic it has to be larger in size than ε₂ in both, and no such range is 0.05 eV wide. Within that stretch it comes nearest at 4.89 eV, where ε is −0.47 + 3.7i along a, 0.42 + 3.6i along b and 0.18 + 3.8i along c.", "The remaining notes are on the crystal's structure and ground state.", "Another structure of this formula, one from Alexandria in space group P4/mmm, lies 7 meV per atom below the crystal."]}, "run_times": {"this_property": ["r²SCAN single point with independent-particle optics (6 atoms, 336 k-points, 168-point k-mesh for the optics, 119 bands, k·p interpolation between the k-points): 2.3 min on 4 vCPUs (Intel Xeon)."]}}